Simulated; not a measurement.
{"formula": "MgIr2Si2", "space_group": "P4/nmm", "property": "band gap", "method": {"name": "HSE06, without phonons or spin–orbit coupling", "program": "dft", "known_error": "In our tests HSE06 closed several narrow gaps, of up to 0.3 eV, and an optical one of 0.75 eV. A zero can also be false where the real crystal has a lower symmetry."}, "values": {"band_gap_eV": 0.0, "band_gap_with_spin_orbit_eV": null}, "structure": {"origin_choice": 2, "cell": {"a": 3.928, "c": 10.199}, "sites": [["Mg", "2c", 0.25, 0.25, 0.242], ["Ir", "2a", 0.75, 0.25, 0], ["Ir", "2c", 0.25, 0.25, 0.6373], ["Si", "2b", 0.75, 0.25, 0.5], ["Si", "2c", 0.25, 0.25, 0.8694]], "relaxed_in": "r²SCAN", "starting_structure": "a calculated one, made by putting other elements into a structure from the Materials Project or the Crystallography Open Database and relaxing it with the learned potential PET-OMat"}, "ground_state": {"method": "r²SCAN", "program": "dft", "energy_above_hull_meV_per_atom": 27, "band_gap_eV": 0.0, "band_gap_with_spin_orbit_eV": 0.0, "magnetic_order": "none"}, "notes_on_the_results": {"notes": ["HSE06 with spin–orbit coupling wasn't run, since so plain a metal would have no gap with it either."]}, "run_times": {"this_property": ["HSE06 single point with band energies (10 atoms, 147 k-points, bands at 10 k-points): 2.2 min on 16 vCPUs (AMD EPYC)."]}}